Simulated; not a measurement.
{"property": "capture of carriers at a defect's level", "host": "β-Ga₂O₃", "formula": "Ga2O3", "space_group": "C2/m", "defect": "Hf on a site of Ga next to Zn on a site of Ga", "symbol": "Hf_Ga–Zn_Ga", "level": "(+1/0)", "lies_on": "site 2 of Ga's 2 kinds (6 O at a mean 2.00 Å in the crystal) and site 2 of Ga's 2 kinds (6 O at a mean 2.00 Å in the crystal)", "method": "Every value is calculated by DFT, and not measured, in our plane-wave PAW DFT code. Each is under its method's name: the screened hybrid HSE06; DD-r²SCAN, which is r²SCAN with a share of 1/ε∞ = 0.265 of unscreened exact exchange; the middle-range hybrid HISS; or plain r²SCAN, whose gap is too narrow. The cell has 170 sites, on r²SCAN's lattice, with one mean-value k-point and smooth cutoffs centred on 510 eV (HSE06 and HISS) and 540 eV (DD-r²SCAN and r²SCAN). Each charge's start came from a search of many sites, shapes and spins in r²SCAN and HSE06, on an earlier build. HSE06 relaxed those starts. To find two states that a downhill path joins, one charge's structure is then given the other charge and relaxed. Each method relaxed both states at those spins, and followed each along the line through the minima, with closed shells kept unpolarised. Lower electronic states were searched for at both minima's structures, and not at the other points. The points take a looser SCF tolerance than the default, which moved a test's energy by under 0.2 meV. Where the carrier leaves its orbital on the defect, the difference of the two curves is extended as a straight line. Levels have Kumagai and Oba's correction (Phys. Rev. B 89, 195205), and count from that method's own band edges. The ions beyond the cell are added, as a second vibration that a point charge displaces, to the relaxation energies, Huang–Rhys factors, light, barriers and cross-sections. Cross-sections follow Alkauskas, Yan and Van de Walle (Phys. Rev. B 90, 075202), on each method's anharmonic curves. All take HSE06's electron–phonon coupling with the bands within 26 meV of the edge, uncorrected for the cell's charge, and a point charge's Sommerfeld factor at HSE06's harmonic mean mass. That analysis is by our own code. There is no spin–orbit coupling, dispersion term, vibrational entropy or narrowing of the gap by vibrations.", "lab_check": {"result": "This kind missed most of the marks that were set before it was compared with measurements. Only its levels passed. The figures are HSE06's, mostly for Si, Ge and GaN, and no gate oxide or silicon nitride was checked.", "levels": "Passed in HSE06 and DD-r²SCAN, and missed in the other two. 55 of 57 were found, and missed by 0.13 eV on average (10% of the gap), and by up to 0.67. DD-r²SCAN's missed by 0.13, HISS's by 0.18 and r²SCAN's by 0.28. Differences within a host missed by 0.14 eV, which is 90% of their mean size, though those over 0.2 eV had the right sign in 93% of pairs. The only three in oxides (Ga₂O₃ and ZnO) were all about 0.4 eV too shallow (34 to 71% of their depth). HSE06's gaps of GaN and AlN are 8% too narrow, and the other hybrids' 5 to 16% too wide. Oxides' gaps may be further off.", "relaxation_energies": "Missed. 20 were too large by 0.17 eV on average (53% of the measured mean), as an offset and not a factor, and the other hybrids' were larger still. In GaN about 0.07 eV of that comes from how the measured ones are defined. Changes within a host were good to 28%, and those over 0.1 eV had the right sign in 96% of pairs. Ten phonon energies were 37% too low, largely as they leave out the ions beyond the cell.", "light": "Missed. All 16 energies were too low, by 0.45 eV on average (17%; DD-r²SCAN's missed by 12% and HISS's by 11%) and by up to 1.3 in ZnO, though changes over 0.2 eV within a host all had the right sign. Ten widths in GaN were within 11% on average, but their order was unreliable.", "cross_sections": "Missed badly. 30 of 44 got a value. The 16 that release under three times their relaxation energy were off by a median factor of 10, and by up to 10⁵. The other 14 were off by a median factor of about 6,000, and by up to 10¹⁰ or more, nearly all too low, as were all 7 at attractive centres.", "barriers": "Missed. The cross-sections' own had a value for only 11, which missed by 0.02 eV on average, or as much as their size. Of the 16 classical barriers on the curves, 8 were under 0.1 eV, and the rest were 0.12 to 2.3 eV. So a high barrier or a small cross-section here doesn't show that the real capture is slow."}, "known_error": "A random sample, of 69 levels of 25 defects, was repeated in HSE06 in a cell about twice as large, at one k-point. In gaps over 2 eV the levels moved by 0.3% of the gap on average, the relaxation energies by 1.5% of their mean and the barriers by 5% of theirs. In narrower gaps those were 1.3%, 7% and 27%, the last mostly in a few cases. Cross-sections typically moved under twofold, but at worst by over 10⁵ (in Ge). By the later, fuller set of those repeats, about one in nine distances between the minima, and one in seven Huang–Rhys factors, moved by 10% or more. Searching 26 crossings in all coordinates changed their barriers by about 20% of their mean, and lowered 5 by over 0.1 eV. In a small cell, VASP's HSE06 repeated 172 sums of the two relaxation energies to 0.3% of their mean in the wider gaps, and to 0.5% in the narrower. In one more it ended in another electronic state, and was 55% higher. A barrier that rests on an extended curve is rough. Searching 61 defects again, with three times the random moves, found a lower state at 7 of their 183 stable charges (4%).", "definitions": "Q is the mass-weighted distance along the straight line from the higher charge's minimum (x = 0) to the lower's (x = 1). A charge's relaxation energy is its energy at the other's structure above its own minimum. Its phonon energy is from the cell's curvature along Q about that minimum, and its Huang–Rhys factor counts the phonons in its relaxation. A barrier on the curves is the least classical energy at which the two states meet, with the carrier at its band's edge. Tunnelling or a crossing off the line can make a real activation energy far lower, and a repulsive centre's field adds to it. Marcus's is (released − λ)²/4λ, for the mean relaxation energy λ, where the two are within twofold. A capture is inverted if it releases more than the final charge's relaxation energy. Light's energies are vertical ones, between the level and that band's edge. They're given where they lie in the gap and both charges keep the carrier on the defect, and don't show that it glows. A width is at half height, for a Gaussian. It takes one vibration along the line for all those in the cell, and so is narrower than they would give wherever soft and stiff ones both take part. A cross-section is for direct capture by many phonons alone, into one final structure, and is the coefficient over √(3kT/m), with the density-of-states mass. It leaves out capture through excited or hydrogen-like states, other vibrations, Auger capture and light, so a real one can be far larger. The carrier is taken to be in its band, though many oxides trap holes by themselves. A host's atom between the sites, with an empty site beside it, has sometimes just swung aside by about 1 Å, with its bonds whole. A small v is a vacancy.", "notes_with_values_in_HSE06_unless_they_name_another_method": ["In this host HSE06 traps a hole with no defect, about 0.24 eV from its band's edge. So a defect binds one only by as much as its level is deeper than that.", "Some of these results are doubtful; see the notes after them."], "band_gap_eV": {"HSE06": 4.21, "DD-r²SCAN": 5.54, "HISS": 5.39, "r²SCAN": 3.02}, "level_above_valence_band_eV": {"HSE06": 0.49, "DD-r²SCAN": 1.28, "HISS": 1.11, "r²SCAN": -0.03}, "distance_between_the_minima_u½Å": {"HSE06": 2.72, "DD-r²SCAN": 2.94, "HISS": 3.03, "r²SCAN": 1.09}, "longest_move_of_an_atom_Å": {"HSE06": 0.19, "DD-r²SCAN": 0.21, "HISS": 0.21, "r²SCAN": 0.06}, "part_of_each_relaxation_energy_from_ions_beyond_the_cell_eV": 0.3, "states": [{"charge": 1, "net_spin_μB": 1, "structure_in_HSE06": "One Hf lies on a 6-fold site of Ga, with 6 O at 1.97 to 2.19 Å. One Zn lies on a 6-fold site of Ga, with 6 O at 1.98 to 2.15 Å. Those two atoms are 3.03 Å apart.", "relaxation_is_a_rough_one_from_an_extended_curve_in": "HSE06 and r²SCAN", "relaxation_energy_eV": {"HSE06": 0.88, "DD-r²SCAN": 1.18, "HISS": 1.3, "r²SCAN": 0.41}, "phonon_energy_meV": {"HSE06": 28, "DD-r²SCAN": 30, "HISS": 30, "r²SCAN": 26}, "Huang_Rhys_factor": {"HSE06": 25.0, "DD-r²SCAN": 33.0, "HISS": 37.0, "r²SCAN": 8.0}}, {"charge": 0, "net_spin_μB": 0, "structure_in_HSE06": "One Hf lies on a 6-fold site of Ga, with 6 O at 1.97 to 2.19 Å. One Zn lies on a 6-fold site of Ga, with 6 O at 1.99 to 2.30 Å. Those two atoms are 3.09 Å apart.", "relaxation_energy_eV": {"HSE06": 1.29, "DD-r²SCAN": 1.46, "HISS": 1.52, "r²SCAN": 0.49}, "phonon_energy_meV": {"HSE06": 36, "DD-r²SCAN": 36, "HISS": 36, "r²SCAN": 37}, "Huang_Rhys_factor": {"HSE06": 32.0, "DD-r²SCAN": 36.0, "HISS": 38.0, "r²SCAN": 9.0}}], "electron_capture": {"reaction": "Hf_Ga–Zn_Ga(+1) + e⁻ → Hf_Ga–Zn_Ga(0)", "centre": "attractive", "energy_released_eV": {"HSE06": 3.72, "DD-r²SCAN": 4.26, "HISS": 4.28, "r²SCAN": 3.05}, "barrier_rests_on_an_extended_curve_in": "r²SCAN", "Marcus's_barrier_eV": {"HSE06": 1.59, "DD-r²SCAN": 1.65, "HISS": 1.46, "r²SCAN": "over 2.5"}, "emitted_light_eV": {"HSE06": 2.43, "DD-r²SCAN": 2.81, "HISS": 2.76, "r²SCAN": 2.56}, "its_width_at_0_K_eV": {"HSE06": 0.57, "DD-r²SCAN": 0.58, "HISS": 0.59, "r²SCAN": 0.43}, "absorbed_light_that_frees_the_carrier_eV": {"DD-r²SCAN": 5.44}, "doubts_on_the_cross_section": "An attractive centre often captures much faster through its hydrogen-like states.", "direct_multiphonon_cross_section_at_300_K_cm²": {"HSE06": "under 1e-24", "DD-r²SCAN": "under 1e-24", "HISS": "under 1e-24", "r²SCAN": "under 1e-24"}, "in_HSE06": {"coupling_eV_per_u½Å": 0.0042, "coupling_taken_at": "Hf_Ga–Zn_Ga(+1)", "Sommerfeld_factor_at_300_K": 7.7}}, "hole_capture": {"reaction": "Hf_Ga–Zn_Ga(0) + h⁺ → Hf_Ga–Zn_Ga(+1)", "centre": "neutral", "energy_released_eV": {"HSE06": 0.49, "DD-r²SCAN": 1.28, "HISS": 1.11, "r²SCAN": -0.03}, "barrier_rests_on_an_extended_curve_in": "HSE06, DD-r²SCAN and r²SCAN", "barrier_on_the_curves_eV": {"HSE06": 0.06, "DD-r²SCAN": 0.0, "HISS": 0.01}, "Marcus's_barrier_eV": {"HSE06": 0.08, "DD-r²SCAN": 0.0, "HISS": 0.02, "r²SCAN": 0.13}, "emitted_light_eV": {"DD-r²SCAN": 0.1}, "absorbed_light_that_frees_the_carrier_eV": {"HSE06": 1.78, "DD-r²SCAN": 2.73, "HISS": 2.63, "r²SCAN": 0.46}, "doubts_on_the_cross_section": "A value over 1.1e-14 cm² passes what s-wave scattering allows at 300 K, so it only shows that the capture is very fast.", "direct_multiphonon_cross_section_at_300_K_cm²": {"HSE06": 3.1e-15, "DD-r²SCAN": 2.2e-14, "HISS": 1.7e-14, "r²SCAN": 3.4e-17}, "its_range_among_the_hybrids_in_decades": 0.9, "in_HSE06": {"coupling_eV_per_u½Å": 0.024, "coupling_taken_at": "Hf_Ga–Zn_Ga(+1)", "Sommerfeld_factor_at_300_K": 1.0, "coefficient_at_300_K_cm³_per_s": 1.9e-08, "cross_section_cm²": {"150 K": 3e-15, "450 K": 3.3e-15}, "its_activation_energy_near_300_K_eV": 0.0}}, "agreement_between_methods": {"the_level_lies": {"in the gap's lower half": "HSE06, DD-r²SCAN and HISS", "outside the gap": "r²SCAN"}, "the_lower_barrier_on_the_curves_is": {"the hole's": "HSE06, DD-r²SCAN, HISS and r²SCAN"}, "the_electron's_capture_is": {"inverted": "HSE06, DD-r²SCAN, HISS and r²SCAN"}, "the_hole's_capture_is": {"not inverted": "HSE06, HISS and r²SCAN", "inverted": "DD-r²SCAN"}, "range_of_λ_among_the_hybrids_as_percent_of_its_mean": 25}, "atoms_in_HSE06": {"orbital_that_takes_the_carrier": "By Löwdin's projections at x = 0.5 and one k-point, which can make like atoms differ, it has 66% on O9 (mostly p) and 6% on O12 (mostly p), and 3% on the half of the atoms that is furthest from the defect.", "bonds_and_near_distances_that_change_most_Å_from_+1_to_0": ["Ga1–O9 2.082 → 1.901", "O9–Zn1 2.155 → 1.988", "O8–Zn1 2.145 → 2.304", "Ga1–O13 1.976 → 2.091", "Ga2–O9 1.916 → 1.805", "O11–Ga3 2.117 → 2.048"], "columns": "atom | place at x = 0, in Å from the defect's middle | move to x = 1, in Å | moments at x = 0 and 1, in μB | Bader charges likewise", "nearest_atoms": ["Hf1 | 0.01 1.51 -0.07 | 0.00 -0.03 0.01 | 0.00 0.00 | 2.77 2.76", "Zn1 | -0.01 -1.51 0.07 | 0.03 -0.09 -0.13 | 0.02 0.00 | 1.41 1.40", "O2 | -1.93 -1.51 -0.41 | -0.02 0.03 0.03 | 0.03 0.00 | -1.32 -1.33", "O3 | 0.35 3.15 -1.23 | -0.01 -0.01 0.00 | 0.00 0.00 | -1.36 -1.36", "O4 | -2.00 1.53 -0.38 | 0.00 0.00 -0.01 | 0.00 0.00 | -1.36 -1.36", "O7 | 1.99 1.56 0.67 | 0.00 0.01 0.00 | 0.00 0.00 | -1.38 -1.38", "O8 | -0.13 0.09 1.49 | 0.00 0.01 0.00 | 0.00 0.00 | -1.36 -1.36", "O9 | 0.37 -3.14 -1.29 | 0.07 -0.01 0.06 | 0.81 0.00 | -0.79 -1.33", "O10 | -0.15 3.11 1.42 | 0.01 0.00 0.00 | 0.00 0.00 | -1.37 -1.38", "Ga1 | 0.00 -4.65 0.10 | 0.03 0.09 -0.11 | 0.01 0.00 | 2.05 2.05", "Ga2 | -0.14 -3.05 -3.13 | 0.06 0.00 0.18 | 0.01 0.00 | 1.98 1.97", "O13 | -0.14 -6.11 1.43 | 0.00 0.01 -0.03 | 0.00 0.00 | -1.35 -1.35", "Ga3 | 1.77 -6.08 2.10 | -0.01 0.02 -0.02 | 0.00 0.00 | 2.05 2.05"]}, "curves_in_HSE06": {"columns": "x | Q in u½Å | the cell's energy in eV above its own minimum, of Hf_Ga–Zn_Ga(+1) | of Hf_Ga–Zn_Ga(0). Brackets mark a point that the curve leaves out, as one charge's electrons are changing their state there or before it, and a dash one that wasn't obtained.", "points": ["-1.88 | -5.12 | 2.607 | 6.837", "-1.38 | -3.76 | 1.401 | 4.885", "-0.91 | -2.47 | 0.601 | 3.272", "-0.45 | -1.24 | 0.150 | 1.992", "0.00 | 0.00 | 0.000 | 0.991", "0.25 | 0.68 | 0.043 | 0.574", "0.50 | 1.36 | 0.164 | 0.263", "0.75 | 2.04 | 0.337 | 0.068", "1.00 | 2.72 | (0.513) | 0.000", "1.36 | 3.70 | (0.750) | 0.154", "1.71 | 4.64 | – | 0.618", "2.05 | 5.56 | – | 1.420", "2.38 | 6.48 | – | 2.623"]}, "host_crystal": {"primitive_cell_Å": ["0.0000 3.0398 0.0000", "-1.3888 0.0000 5.6410", "6.1283 -1.5199 0.0022"], "supercell_matrix": [[-2, -2, -1], [-4, 1, 0], [1, -1, -2]], "nearest_image_Å": 12.6, "means_over_directions_in_r²SCAN": {"optical_permittivity": 3.78, "static_permittivity": 11.0, "mean_longitudinal_optical_phonon_meV": 80}, "masses_of_one_band_and_valley_in_HSE06": {"electron": {"density_of_states": 0.27, "harmonic_mean": 0.27}, "hole": {"density_of_states": 3.7, "harmonic_mean": 3.6}}}, "notes_on_the_results": {"notes_with_values_in_HSE06_unless_they_name_another_method": ["This Hf_Ga–Zn_Ga(+1) lies 0.10 eV above the lowest that was found at that charge, which lies on site 1 of Ga's 2 kinds (4 O at a mean 1.84 Å in the crystal) and site 2 of Ga's 2 kinds (6 O at a mean 2.00 Å in the crystal). The level between the two charges' lowest states, which needs a change of site, is at 0.59 eV from the valence band's edge.", "In DD-r²SCAN the carrier changes its orbital on the defect between the minima. The curves keep to one orbital, so barriers beyond that change are less sure.", "In r²SCAN the level lies outside the gap, so one of the two charges would give up its carrier to a band."]}, "run_times": ["HSE06 relaxation and search for lower electronic states in our DFT code, 4 runs (170 atoms): 24 to 52 s each on one H100.", "HSE06 in our DFT code: both charges' relaxations, the points of both curves, and the searches for lower electronic states (170 atoms): 217 s on one H100.", "HSE06 relaxation of the perfect supercell, and band edges in the primitive cell, in our DFT code (170 atoms): 19 s on one H200.", "HSE06 electron–phonon couplings with the band edges in our DFT code (170 atoms): 193 s on one H100.", "DD-r²SCAN in our DFT code: both charges' relaxations, the points of both curves, and the searches for lower electronic states (170 atoms): 344 s on one H100.", "DD-r²SCAN relaxation of the perfect supercell, and band edges in the primitive cell, in our DFT code (170 atoms): 17 s on one H200.", "HISS in our DFT code: both charges' relaxations, the points of both curves, and the searches for lower electronic states (170 atoms): 307 s on one H100.", "HISS relaxation of the perfect supercell, and band edges in the primitive cell, in our DFT code (170 atoms): 51 s on one H200.", "r²SCAN in our DFT code: both charges' relaxations, the points of both curves, and the searches for lower electronic states (170 atoms): 1,384 s on 32 vCPUs (AMD EPYC 9755).", "r²SCAN relaxation of the perfect supercell, and band edges in the primitive cell, in our DFT code (170 atoms): 20 s on 32 vCPUs (AMD EPYC)."]}